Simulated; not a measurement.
{"formula": "MgS2O6F2", "space_group": "P-3", "property": "refractive index and optical absorption", "method": {"name": "r²SCAN+rVV10 by independent particles, moved to HSE06's gap, without excitons, local fields, phonons or spin–orbit coupling", "program": "dft", "known_error": "In our tests on 54 crystals with direct gaps over 1.2 eV, it missed the refractive index measured below the gap by 3% on average, while Abbe numbers were about a quarter too high, and absorption near the edge was often only half the measured."}, "notes": ["Local fields would lower the index and the absorption most for light polarised perpendicular to its layers. In our tests on four layered semiconductors, that index less the one within the layers was 0.2 to 0.6 too high, so a large birefringence may be half the real one, and a small one many times too small or of the wrong sign.", "The onsets share the error of HSE06's gap. In our tests on 19 crystals other than halides to which it gave over 6 eV, HSE06 missed the measured gap, mostly an edge of absorption, by 0.65 eV on average, and was usually too narrow.", "The remaining notes are on the crystal's structure and ground state.", "The gap in r²SCAN+rVV10 is typically 20 to 30% too narrow, by our tests."], "values": {"refractive_index_at_long_wavelengths": 1.5, "electronic_permittivity": 2.25, "refractive_index_at_589_nm": 1.51, "refractive_index_at_589_nm_by_polarisation": {"across c": 1.53, "along c": 1.47}, "birefringence_at_long_wavelengths": 0.058, "birefringence_at_589_nm": 0.06, "abbe_number": 93, "onset_of_direct_absorption_at_1_per_μm_eV": 9.15, "onset_above_band_gap_eV": 0.79, "onset_of_direct_absorption_at_10_per_μm_eV": 10.25, "direct_absorption_at_589_nm_per_μm": 0, "efficiency_of_an_ideal_solar_cell_0.5_μm_thick_by_direct_absorption_percent": 0.0}, "structure": {"cell": {"a": 5.038, "c": 6.515}, "sites": [["Mg", "1a", 0, 0, 0], ["S", "2d", "1/3", "2/3", 0.2345], ["O", "6g", 0.0851, 0.3654, 0.1827], ["F", "2d", "1/3", "2/3", 0.4734]], "relaxed_in": "r²SCAN+rVV10", "starting_structure": "a guess, made by putting other elements into another crystal's structure, and relaxing or resizing it with learned potentials"}, "ground_state": {"method": "r²SCAN+rVV10", "program": "dft", "energy_above_hull_meV_per_atom": 0, "magnetic_order": "none"}, "notes_on_the_results": {"notes": ["Every transition is moved up by 1.36 eV, which makes the least direct gap 8.68 eV, as in HSE06. The band gap in HSE06 is 8.36 eV, and without phonons nothing is absorbed between the two.", "The transition across r²SCAN+rVV10's least direct gap, at Γ, is weak: its Kane energy 2|p|²/m is 0.03 eV, as a mean over polarisations (0.00 across c and 0.08 along c). The first transition at that point whose mean Kane energy is 1 eV or more lies 1.54 eV higher.", "Direct absorption that is under 1 per μm, but can still matter in a thick piece, begins at the least direct gap of 8.68 eV.", "Some polarisation reaches 1 per μm at 9.12 eV, and at 9.74 eV all of them do, a spread of 0.62 eV. By axis, it is first reached at 9.12 eV across c and 9.74 eV along c.", "Up to 16 eV, the mean ε₂, smoothed, has peaks of 4.1 at 11.0 eV, 3.0 at 12.4 eV, 3.2 at 13.0 eV and 2.6 at 14.8 eV."]}, "run_times": {"this_property": ["HSE06 single point with band energies (11 atoms, 36 k-points, bands at 2 k-points): 9 s on 16 vCPUs (AMD EPYC).", "r²SCAN+rVV10 single point with independent-particle optics, 2 runs (11 atoms, 150 k-points): 8 s (1 k-point for the optics, 25 empty bands) and 4.2 min (37 empty bands) on 4 vCPUs (AMD EPYC).", "Together these used 20 vCPU-minutes."]}}